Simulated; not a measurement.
{"formula": "FeC6O4Cl2·3H2O", "space_group": "C2/c", "property": "effective masses", "method": {"name": "r²SCAN+U+rVV10 without spin–orbit coupling or phonons, as the bare bands' conductivity masses, averaged over each edge's carriers at 300 K", "program": "The DFT code and BoltzTraP2 26.3.1"}, "notes": ["A carrier's mass is the harmonic mean over directions.", "The distance to the next band is the least at one k-point, among the states within 0.1 eV of the edge.", "A density-of-states mass is that of one band with both spins which would hold as many carriers.", "The moments are held in their order, which a real crystal may have lost at 300 K. Another order, even of nearly the same energy, can halve or double a heavy mass.", "Values are capped at 50 mₑ. A heavier mass is only rough, and the interpolation's noise can make it far too light.", "These masses can depend strongly on the U, and with the same U two codes differed by a quarter in one of our tests. Real carriers in such a crystal may hop as small polarons, which are left out.", "Coordinates of k are in the reciprocal axes of the conventional cell.", "The remaining notes are on the crystal's structure and ground state.", "In our tests on oxides, the gap in r²SCAN with a U missed measured ones by 0.5 eV on average, and was about as often too wide as too narrow.", "r²SCAN+U+rVV10 can choose the wrong magnetic order, or give one to a crystal that really has none."], "caution": "Some of these results are doubtful; see the notes after them.", "values": {"electron_mass_mₑ": 7.2, "electron_masses_by_direction_mₑ": {"at 17° from c": 3.8, "along b": 11, "at 17° from the normal to the bc plane": 17}, "electron_density_of_states_mass_mₑ": 4.0, "effective_density_of_conduction_states_at_300_K_per_cm3": 2e+20, "conduction_bottom_at": "zone-boundary point k = (0, 1, 0)", "distance_to_the_next_conduction_band_of_its_spin_eV": 0.0, "distance_to_the_conduction_bottom_of_the_other_spin_eV": 0.06, "hole_mass_mₑ": 7.7, "hole_masses_by_direction_mₑ": {"at 2° from c": 3.0, "at 2° from the normal to the bc plane": 18, "along b": "over 50"}, "hole_density_of_states_mass_mₑ": 7.5, "effective_density_of_valence_states_at_300_K_per_cm3": 5.1e+20, "valence_top_at": "zone-boundary point k = (0.5, 0.5, −0.5)", "distance_to_the_next_valence_band_of_its_spin_eV": 0.0, "distance_to_the_valence_top_of_the_other_spin_eV": 0.61}, "structure": {"cell": {"a": 4.81, "b": 14.031, "c": 13.687, "beta": 93.44}, "sites": [["Fe", "4e", 0, 0.1142, 0.25], ["H", "8f", 0.1235, 0.1972, 0.7911], ["H", "8f", 0.1082, 0.4823, 0.8459], ["H", "8f", 0.183, 0.0608, 0.6974], ["C", "8f", 0.0337, 0.3212, 0.4826], ["C", "8f", 0.0581, 0.2459, 0.4167], ["C", "8f", 0.2046, 0.3251, 0.5683], ["O", "4e", 0, 0.8436, 0.25], ["O", "8f", 0.1064, 0.2298, 0.1565], ["O", "8f", 0.1797, 0.3831, 0.6378], ["O", "8f", 0.2138, 0.0064, 0.1818], ["Cl", "8f", 0.2271, 0.4042, 0.0395]], "relaxed_in": "r²SCAN+U+rVV10 (U = 2.5 eV on Fe)", "starting_structure": "a measured one from the Crystallography Open Database"}, "ground_state": {"method": "r²SCAN+U+rVV10", "program": "dft", "energy_above_hull_meV_per_atom": 200, "magnetic_order": "ferromagnetic", "kind_of_order_is_decided_in_this_method": false}, "notes_on_the_results": {"notes": ["Holes, whose edge lies at the zone-boundary point k = (0.5, 0.5, −0.5): 3.04 mₑ at 2° from c, 18.3 at 2° from the normal to the bc plane and 250 along b, with a harmonic mean of 7.74. Their density-of-states mass, that of one band with both spins which would hold as many carriers as all their valleys do, is 7.46 mₑ. At the edge's own wavevector, the next band of its spin lies 0.12 eV lower. Among the states within 0.1 eV of the edge, that vertical distance falls to zero. The other spin's edge lies about 0.61 eV lower.", "The remaining notes are on the crystal's structure and ground state.", "Its volume ends 6% smaller than in the measured structure from which it began. The calculation leaves out thermal and zero-point expansion.", "The magnetic order is undecided, since the lowest states are too close to rank with confidence."], "on_the_method": {"known_error": "We have no test on magnets or on bands as narrow as its electrons' and holes', whose masses depend strongly on the functional and the U, and whose real carriers often hop as small polarons."}}, "run_times": {"this_property": ["r²SCAN+U+rVV10 single point with band energies, 6 runs (44 atoms, 96 k-points, spin-polarised): from 28 s (bands at 1 k-point) to 1.9 min (bands at 320 k-points) on 16 vCPUs (AMD EPYC), summing to 8.1 min.", "BoltzTraP2, band interpolation and Boltzmann transport (44 atoms, 6 bands, 512 irreducible k-points): 6 s on 4 vCPUs (AMD EPYC).", "Together these used 2.2 vCPU-hours."]}}